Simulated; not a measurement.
{"property": "capture of carriers at a defect's level", "host": "wurtzite AlN", "formula": "AlN", "space_group": "P6_3mc", "defect": "C on a site of N next to Li on a site of Al", "symbol": "C_N–Li_Al", "level": "(+3/+2)", "method": "Every value is calculated by DFT, and not measured, in our plane-wave PAW DFT code. Each is under its method's name: the screened hybrid HSE06; DD-r²SCAN, which is r²SCAN with a share of 1/ε∞ = 0.236 of unscreened exact exchange; the middle-range hybrid HISS; or plain r²SCAN, whose gap is too narrow. The cell has 160 sites, on r²SCAN's lattice, with one mean-value k-point and smooth cutoffs centred on 480 eV (HSE06 and HISS) and 510 eV (DD-r²SCAN and r²SCAN). Each charge's start came from a search of many sites, shapes and spins in r²SCAN and HSE06, on an earlier build. HSE06 relaxed those starts. To find two states that a downhill path joins, one charge's structure is then given the other charge and relaxed. Each method relaxed both states at those spins, and followed each along the line through the minima, with closed shells kept unpolarised. Lower electronic states were searched for at both minima's structures, and not at the other points. The points take a looser SCF tolerance than the default, which moved a test's energy by under 0.2 meV. Where the carrier leaves its orbital on the defect, the difference of the two curves is extended as a straight line. Levels have Kumagai and Oba's correction (Phys. Rev. B 89, 195205), and count from that method's own band edges. The ions beyond the cell are added, as a second vibration that a point charge displaces, to the relaxation energies, Huang–Rhys factors, light, barriers and cross-sections. Cross-sections follow Alkauskas, Yan and Van de Walle (Phys. Rev. B 90, 075202), on each method's anharmonic curves. All take HSE06's electron–phonon coupling with the bands within 26 meV of the edge, uncorrected for the cell's charge, and a point charge's Sommerfeld factor at HSE06's harmonic mean mass. That analysis is by our own code. There is no spin–orbit coupling, dispersion term, vibrational entropy or narrowing of the gap by vibrations.", "lab_check": {"result": "This kind missed most of the marks that were set before it was compared with measurements. Only its levels passed. The figures are HSE06's, mostly for Si, Ge and GaN, and no gate oxide or silicon nitride was checked.", "levels": "Passed in HSE06 and DD-r²SCAN, and missed in the other two. 55 of 57 were found, and missed by 0.13 eV on average (10% of the gap), and by up to 0.67. DD-r²SCAN's missed by 0.13, HISS's by 0.18 and r²SCAN's by 0.28. Differences within a host missed by 0.14 eV, which is 90% of their mean size, though those over 0.2 eV had the right sign in 93% of pairs. The only three in oxides (Ga₂O₃ and ZnO) were all about 0.4 eV too shallow (34 to 71% of their depth). HSE06's gaps of GaN and AlN are 8% too narrow, and the other hybrids' 5 to 16% too wide. Oxides' gaps may be further off.", "relaxation_energies": "Missed. 20 were too large by 0.17 eV on average (53% of the measured mean), as an offset and not a factor, and the other hybrids' were larger still. In GaN about 0.07 eV of that comes from how the measured ones are defined. Changes within a host were good to 28%, and those over 0.1 eV had the right sign in 96% of pairs. Ten phonon energies were 37% too low, largely as they leave out the ions beyond the cell.", "light": "Missed. All 16 energies were too low, by 0.45 eV on average (17%; DD-r²SCAN's missed by 12% and HISS's by 11%) and by up to 1.3 in ZnO, though changes over 0.2 eV within a host all had the right sign. Ten widths in GaN were within 11% on average, but their order was unreliable.", "cross_sections": "Missed badly. 30 of 44 got a value. The 16 that release under three times their relaxation energy were off by a median factor of 10, and by up to 10⁵. The other 14 were off by a median factor of about 6,000, and by up to 10¹⁰ or more, nearly all too low, as were all 7 at attractive centres.", "barriers": "Missed. The cross-sections' own had a value for only 11, which missed by 0.02 eV on average, or as much as their size. Of the 16 classical barriers on the curves, 8 were under 0.1 eV, and the rest were 0.12 to 2.3 eV. So a high barrier or a small cross-section here doesn't show that the real capture is slow."}, "known_error": "A random sample, of 69 levels of 25 defects, was repeated in HSE06 in a cell about twice as large, at one k-point. In gaps over 2 eV the levels moved by 0.3% of the gap on average, the relaxation energies by 1.5% of their mean and the barriers by 5% of theirs. In narrower gaps those were 1.3%, 7% and 27%, the last mostly in a few cases. Cross-sections typically moved under twofold, but at worst by over 10⁵ (in Ge). By the later, fuller set of those repeats, about one in nine distances between the minima, and one in seven Huang–Rhys factors, moved by 10% or more. Searching 26 crossings in all coordinates changed their barriers by about 20% of their mean, and lowered 5 by over 0.1 eV. In a small cell, VASP's HSE06 repeated 172 sums of the two relaxation energies to 0.3% of their mean in the wider gaps, and to 0.5% in the narrower. In one more it ended in another electronic state, and was 55% higher. A barrier that rests on an extended curve is rough. Searching 61 defects again, with three times the random moves, found a lower state at 7 of their 183 stable charges (4%).", "definitions": "Q is the mass-weighted distance along the straight line from the higher charge's minimum (x = 0) to the lower's (x = 1). A charge's relaxation energy is its energy at the other's structure above its own minimum. Its phonon energy is from the cell's curvature along Q about that minimum, and its Huang–Rhys factor counts the phonons in its relaxation. A barrier on the curves is the least classical energy at which the two states meet, with the carrier at its band's edge. Tunnelling or a crossing off the line can make a real activation energy far lower, and a repulsive centre's field adds to it. Marcus's is (released − λ)²/4λ, for the mean relaxation energy λ, where the two are within twofold. A capture is inverted if it releases more than the final charge's relaxation energy. Light's energies are vertical ones, between the level and that band's edge. They're given where they lie in the gap and both charges keep the carrier on the defect, and don't show that it glows. A width is at half height, for a Gaussian. It takes one vibration along the line for all those in the cell, and so is narrower than they would give wherever soft and stiff ones both take part. A cross-section is for direct capture by many phonons alone, into one final structure, and is the coefficient over √(3kT/m), with the density-of-states mass. It leaves out capture through excited or hydrogen-like states, other vibrations, Auger capture and light, so a real one can be far larger. The carrier is taken to be in its band, though many oxides trap holes by themselves. A host's atom between the sites, with an empty site beside it, has sometimes just swung aside by about 1 Å, with its bonds whole. A small v is a vacancy.", "notes_with_values_in_HSE06_unless_they_name_another_method": ["Some of these results are doubtful; see the notes after them."], "band_gap_eV": {"HSE06": 5.59, "DD-r²SCAN": 6.65, "HISS": 6.62, "r²SCAN": 4.91}, "level_above_valence_band_eV": {"HSE06": 2.01, "DD-r²SCAN": 2.42, "HISS": 2.45, "r²SCAN": 1.38}, "distance_between_the_minima_u½Å": {"HSE06": 2.66, "DD-r²SCAN": 2.68, "HISS": 2.67, "r²SCAN": 2.79}, "longest_move_of_an_atom_Å": {"HSE06": 0.4, "DD-r²SCAN": 0.4, "HISS": 0.4, "r²SCAN": 0.42}, "part_of_each_relaxation_energy_from_ions_beyond_the_cell_eV": 0.2, "states": [{"charge": 3, "net_spin_μB": 0, "structure_in_HSE06": "One C lies 0.65 Å from a 4-fold site of Al, with 3 N at 1.37 to 1.42 Å and 1 Li at 1.97 Å. One Li lies between the sites, with 1 C at 1.97 Å, 3 N at 2.00 to 2.10 Å and 3 Al at 2.41 to 2.61 Å. A 4-fold site of N is empty, 2.54 Å from the C and 1.22 Å from the Li. Those two atoms are 1.97 Å apart. Of the host's other atoms, these have drawn together: Al–N from 3.08 to 2.14 Å.", "relaxation_energy_eV": {"HSE06": 1.26, "DD-r²SCAN": 1.37, "HISS": 1.38, "r²SCAN": 1.24}, "phonon_energy_meV": {"HSE06": 40, "DD-r²SCAN": 42, "HISS": 42, "r²SCAN": 39}, "Huang_Rhys_factor": {"HSE06": 28.0, "DD-r²SCAN": 30.0, "HISS": 30.0, "r²SCAN": 29.0}}, {"charge": 2, "net_spin_μB": 1, "structure_in_HSE06": "One C lies 0.82 Å from a 4-fold site of Al, with 3 N at 1.45 to 1.50 Å and 1 Li at 1.87 Å. One Li lies between the sites, with 1 C at 1.87 Å, 3 N at 2.00 to 2.10 Å and 3 Al at 2.34 to 2.60 Å. A 4-fold site of N is empty, 2.71 Å from the C and 1.27 Å from the Li. Those two atoms are 1.87 Å apart.", "relaxation_energy_eV": {"HSE06": 0.94, "DD-r²SCAN": 1.02, "HISS": 1.05, "r²SCAN": 0.93}, "phonon_energy_meV": {"HSE06": 33, "DD-r²SCAN": 34, "HISS": 34, "r²SCAN": 32}, "Huang_Rhys_factor": {"HSE06": 25.0, "DD-r²SCAN": 26.0, "HISS": 27.0, "r²SCAN": 25.0}}], "electron_capture": {"reaction": "C_N–Li_Al(+3) + e⁻ → C_N–Li_Al(+2)", "centre": "attractive", "energy_released_eV": {"HSE06": 3.58, "DD-r²SCAN": 4.23, "HISS": 4.17, "r²SCAN": 3.52}, "barrier_on_the_curves_eV": {"HSE06": "over 2.5", "DD-r²SCAN": "over 2.5", "HISS": "over 2.5", "r²SCAN": "over 2.5"}, "Marcus's_barrier_eV": {"HSE06": 1.39, "DD-r²SCAN": 1.93, "HISS": 1.8, "r²SCAN": 1.37}, "emitted_light_eV": {"HSE06": 2.64, "DD-r²SCAN": 3.21, "HISS": 3.12, "r²SCAN": 2.59}, "its_width_at_0_K_eV": {"HSE06": 0.46, "DD-r²SCAN": 0.48, "HISS": 0.49, "r²SCAN": 0.45}, "absorbed_light_that_frees_the_carrier_eV": {"HSE06": 4.84, "DD-r²SCAN": 5.6, "HISS": 5.55, "r²SCAN": 4.77}, "doubts_on_the_cross_section": "In HSE06 the capture releases over three times its relaxation energy, where one vibration gives far too little, and other routes usually take over. An attractive centre often captures much faster through its hydrogen-like states.", "direct_multiphonon_cross_section_at_300_K_cm²": {"HSE06": "under 1e-24", "DD-r²SCAN": "under 1e-24", "HISS": "under 1e-24", "r²SCAN": "under 1e-24"}, "in_HSE06": {"coupling_eV_per_u½Å": 0.051, "coupling_taken_at": "C_N–Li_Al(+2)", "Sommerfeld_factor_at_300_K": 33.0}}, "hole_capture": {"reaction": "C_N–Li_Al(+2) + h⁺ → C_N–Li_Al(+3)", "centre": "repulsive", "energy_released_eV": {"HSE06": 2.01, "DD-r²SCAN": 2.42, "HISS": 2.45, "r²SCAN": 1.38}, "barrier_on_the_curves_eV": {"r²SCAN": 0.0}, "Marcus's_barrier_eV": {"HSE06": 0.19, "DD-r²SCAN": 0.31, "HISS": 0.31, "r²SCAN": 0.02}, "emitted_light_eV": {"HSE06": 0.75, "DD-r²SCAN": 1.05, "HISS": 1.07, "r²SCAN": 0.14}, "its_width_at_0_K_eV": {"HSE06": 0.57, "DD-r²SCAN": 0.59, "HISS": 0.6}, "absorbed_light_that_frees_the_carrier_eV": {"HSE06": 2.96, "DD-r²SCAN": 3.44, "HISS": 3.5, "r²SCAN": 2.31}, "doubts_on_the_cross_section": "A point charge overstates the repulsion of so heavy or weakly screened a carrier.", "direct_multiphonon_cross_section_at_300_K_cm²": {"HSE06": 3.5e-22, "DD-r²SCAN": 3.6e-23, "HISS": 3.3e-23, "r²SCAN": 5.9e-21}, "its_range_among_the_hybrids_in_decades": 1.0, "in_HSE06": {"coupling_eV_per_u½Å": 0.0089, "coupling_taken_at": "C_N–Li_Al(+3)", "Sommerfeld_factor_at_300_K": 4.3e-06, "coefficient_at_300_K_cm³_per_s": 3.3e-15, "cross_section_cm²": {"150 K": 4.2e-24, "450 K": 3.5e-21}, "its_activation_energy_near_300_K_eV": 0.15}}, "agreement_between_methods": {"the_level_lies": {"in the gap's lower half": "HSE06, DD-r²SCAN, HISS and r²SCAN"}, "the_lower_barrier_on_the_curves_is": {"the hole's": "HSE06, DD-r²SCAN, HISS and r²SCAN"}, "the_electron's_capture_is": {"inverted": "HSE06, DD-r²SCAN, HISS and r²SCAN"}, "the_hole's_capture_is": {"inverted": "HSE06, DD-r²SCAN, HISS and r²SCAN"}, "range_of_λ_among_the_hybrids_as_percent_of_its_mean": 10}, "atoms_in_HSE06": {"orbital_that_takes_the_carrier": "By Löwdin's projections at x = 0.5 and one k-point, which can make like atoms differ, it has 48% on C1 (mostly p), 8% on N1 (mostly p), 8% on N2 (mostly p) and 8% on N3 (mostly p), and 1% on the half of the atoms that is furthest from the defect.", "bonds_and_near_distances_that_change_most_Å_from_+3_to_+2": ["Al3–N5 2.141 → 2.635", "Al3–Al5 2.595 → 2.808", "Al6–Al3 2.592 → 2.804", "Al4–N1 2.227 → 2.080", "N2–Li1 2.102 → 2.001", "N3–Li1 2.098 → 1.997"], "columns": "atom | place at x = 0, in Å from the defect's middle | move to x = 1, in Å | moments at x = 0 and 1, in μB | Bader charges likewise", "nearest_atoms": ["C1 | -1.07 -0.61 0.77 | -0.14 -0.08 0.05 | 0.00 0.45 | 1.17 0.69", "Li1 | 0.07 0.04 -0.68 | -0.12 -0.07 0.19 | 0.00 0.02 | 0.84 0.83", "N1 | -0.75 -0.43 2.10 | 0.04 0.02 0.06 | 0.00 0.08 | -1.82 -1.90", "N2 | -1.87 0.33 0.07 | -0.07 0.04 -0.03 | 0.00 0.08 | -1.84 -1.92", "N3 | -0.66 -1.78 0.07 | 0.00 -0.08 -0.03 | 0.00 0.08 | -1.84 -1.92", "Al1 | 2.55 -0.21 0.48 | 0.03 -0.04 -0.02 | 0.00 0.00 | 1.72 1.75", "Al2 | 1.09 2.33 0.48 | -0.02 0.04 -0.02 | 0.00 0.00 | 1.75 1.80", "N4 | -0.50 -0.29 -2.58 | 0.02 0.01 0.05 | 0.00 0.01 | -2.51 -2.50", "Al3 | 1.11 0.64 -2.77 | 0.03 0.02 0.39 | 0.00 0.00 | 2.44 2.31", "Al4 | 1.03 0.60 2.93 | -0.06 -0.04 -0.05 | 0.00 0.03 | 2.47 2.47", "N5 | 1.02 0.59 -4.91 | 0.00 0.00 -0.10 | 0.00 0.00 | -2.51 -2.49", "Al5 | 2.67 -0.38 -4.57 | -0.06 0.04 0.03 | 0.00 0.00 | 2.48 2.49", "Al6 | 1.00 2.51 -4.57 | 0.00 -0.07 0.03 | 0.00 0.00 | 2.48 2.49"]}, "curves_in_HSE06": {"columns": "x | Q in u½Å | the cell's energy in eV above its own minimum, of C_N–Li_Al(+3) | of C_N–Li_Al(+2). Brackets mark a point that the curve leaves out, as one charge's electrons are changing their state there or before it, and a dash one that wasn't obtained.", "points": ["-1.07 | -2.84 | 2.675 | 4.472", "-0.85 | -2.26 | 1.460 | 3.121", "-0.61 | -1.61 | 0.650 | 2.116", "-0.34 | -0.91 | 0.181 | 1.374", "0.00 | 0.00 | 0.000 | 0.743", "0.25 | 0.66 | 0.077 | 0.426", "0.50 | 1.33 | 0.290 | 0.198", "0.75 | 1.99 | 0.620 | 0.052", "1.00 | 2.66 | 1.064 | 0.000", "1.41 | 3.76 | 2.056 | 0.173", "1.76 | 4.67 | 3.128 | 0.630", "2.10 | 5.57 | 4.413 | 1.422", "2.44 | 6.49 | (5.956) | 2.615"]}, "host_crystal": {"primitive_cell_Å": ["3.1071 0.0000 0.0000", "-1.5536 2.6908 0.0000", "0.0000 0.0000 4.9789"], "supercell_matrix": [[-4, 0, 0], [1, -2, 2], [2, 5, 0]], "nearest_image_Å": 12.4, "means_over_directions_in_r²SCAN": {"optical_permittivity": 4.24, "static_permittivity": 8.23, "mean_longitudinal_optical_phonon_meV": 113}, "masses_of_one_band_and_valley_in_HSE06": {"electron": {"density_of_states": 0.3, "harmonic_mean": 0.3}, "hole": {"density_of_states": 1.6, "harmonic_mean": 0.64}}}, "notes_on_the_results": {"notes_with_values_in_HSE06_unless_they_name_another_method": ["In C_N–Li_Al(+3), Li has left its site.", "The search for starts, in HSE06 or r²SCAN, met a state well under its own lowest C_N–Li_Al(+3), at this charge or another, in which the host had rearranged further or another defect had formed. That state wasn't taken as a start.", "In C_N–Li_Al(+3) an atom has taken another's site.", "In C_N–Li_Al(+2), Li has left its site.", "The search for starts, in HSE06 or r²SCAN, met a state a little under its own lowest C_N–Li_Al(+2), at this charge or another, in which the host had rearranged further or another defect had formed. That state wasn't taken as a start.", "When the search's C_N–Li_Al(+3), which is 0.83 eV above the lowest, was given an electron, it relaxed to a state 0.24 eV above the lowest C_N–Li_Al(+2)."]}, "run_times": ["HSE06 relaxation and search for lower electronic states in our DFT code, 4 runs (160 atoms): 22 to 41 s each on one H100.", "HSE06 in our DFT code: both charges' relaxations, the points of both curves, and the searches for lower electronic states (160 atoms): 111 s on one H100.", "HSE06 relaxation of the perfect supercell, and band edges in the primitive cell, in our DFT code (160 atoms): 16 s on one H200.", "HSE06 electron–phonon couplings with the band edges in our DFT code (160 atoms): 87 s on one H100.", "DD-r²SCAN in our DFT code: both charges' relaxations, the points of both curves, and the searches for lower electronic states (160 atoms): 134 s on one H100.", "DD-r²SCAN relaxation of the perfect supercell, and band edges in the primitive cell, in our DFT code (160 atoms): 17 s on one H200.", "HISS in our DFT code: both charges' relaxations, the points of both curves, and the searches for lower electronic states (160 atoms): 156 s on one H100.", "HISS relaxation of the perfect supercell, and band edges in the primitive cell, in our DFT code (160 atoms): 34 s on one H200.", "r²SCAN in our DFT code: both charges' relaxations, the points of both curves, and the searches for lower electronic states (160 atoms): 413 s on 32 vCPUs (Intel Xeon 6975P-C).", "r²SCAN relaxation of the perfect supercell, and band edges in the primitive cell, in our DFT code (160 atoms): 12 s on one H200."]}